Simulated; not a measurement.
{"formula": "BaSiN2", "space_group": "Cmce", "property": "electronic permittivity and Born charges", "method": {"name": "HSE06 perturbation theory, with the ions held, on the structure from r²SCAN", "program": "dft", "known_error": "In our tests of HSE06 on 19 crystals without moments, the electronic permittivity was typically 2% from the measured one, and at worst 35% too low."}, "notes": ["The indices and the reflectance, at normal incidence, hold well below the gap and above the vibrations, and the polarisability is by Clausius and Mossotti's relation. A single permittivity is a mean over directions, and the single index and the reflectance follow from the mean electronic permittivity. The principal indices are listed lowest first, and the birefringence is their spread.", "Tensors have x along a and y in the plane of a and b, and a Born tensor is that of the atom at its site's listed position, with a row for each direction of the field. An element's sites are numbered in the structure's order.", "The structure's stability wasn't tested in HSE06.", "The remaining notes are on the crystal's structure and ground state.", "The gap in r²SCAN is typically 20 to 30% too narrow, by our tests."], "structure": {"cell": {"a": 5.612, "b": 11.444, "c": 7.595}, "sites": [["Ba", "8f", 0, 0.1638, 0.0638], ["Si", "8f", 0, 0.0487, 0.6402], ["N", "8e", 0.25, 0.4044, 0.25], ["N", "8f", 0, 0.1012, 0.4201]], "relaxed_in": "r²SCAN", "starting_structure": "a measured one from the Crystallography Open Database"}, "values": {"electronic_permittivity": 4.67, "refractive_index": 2.16, "principal_refractive_indices": [2.121, 2.181, 2.182], "birefringence": 0.061, "reflectance_below_the_gap": 0.135, "electronic_polarisability_Å3_per_formula_unit": 8.01, "electronic_permittivity_tensor": [[4.76, 0, 0], [0, 4.5, 0], [0, 0, 4.76]], "born_charges_e": [{"site": "Ba", "mean": 2.76, "tensor": [[2.76, 0, 0], [0, 2.56, -0.06], [0, -0.08, 2.97]]}, {"site": "Si", "mean": 2.91, "tensor": [[3.25, 0, 0], [0, 2.32, 0.49], [0, 0.58, 3.14]]}, {"site": "N1", "mean": -2.88, "tensor": [[-3.68, 0, -0.66], [0, -1.95, 0], [-0.77, 0, -3.01]]}, {"site": "N2", "mean": -2.79, "tensor": [[-2.33, 0, 0], [0, -2.94, -0.07], [0, -0.11, -3.11]]}]}, "ground_state": {"method": "r²SCAN", "program": "dft", "energy_above_hull_meV_per_atom": 0, "magnetic_order": "none"}, "run_times": {"this_property": ["HSE06 single point (16 atoms, 18 k-points): 19 s on 16 vCPUs (AMD EPYC).", "HSE06 DFPT permittivity and Born charges with their ground state, 2 runs (16 atoms): 4.2 min (18 k-points) and 6.4 min (48 k-points) on 16 vCPUs (AMD EPYC).", "Together these used 2.9 vCPU-hours."]}}